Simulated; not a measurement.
{"formula": "ScRu2Ga", "space_group": "P4/mmm", "property": "relaxed structure and formation energy", "method": {"name": "r²SCAN", "program": "dft", "known_error": "On alloys and other crystals with few anions or none in our tests, it missed measured formation enthalpies by 0.05 eV per atom and volumes by 1.5% on average. Its competing phases and elements may have used any of our builds. Put on one zero, their energies agreed within 0.13 meV per atom in nine of ten, but about one magnetic run in fifty ended in another state."}, "notes": ["A learned potential took the relaxation's first steps, and DFT finished it. No distortion of lower symmetry was looked for, except any that an order of spins or orbitals brings, so the crystal may be unstable against one.", "The hull is built from a list of measured and predicted phases of these elements, in the same method. Most of those were relaxed by a learned potential and then loosely by DFT, which in a few left the potential's cell as it was.", "In our tests the cohesive energies of 22 transition metals missed by 0.4 eV per atom on average, and a compound carries its elements' errors in proportion.", "The states at the Fermi level are averaged over about 0.1 eV.", "The formation energy is relative to hcp Sc (ferromagnetic in r²SCAN, unlike the real metal; the moments lower that metal by about 40 meV per Sc atom), hcp Ru and α-Ga."], "structure": {"cell": {"a": 3.15, "c": 6.033}, "sites": [["Sc", "1a", 0, 0, 0], ["Ru", "2h", 0.5, 0.5, 0.2712], ["Ga", "1b", 0, 0, 0.5]], "relaxed_in": "r²SCAN", "before_relaxation": {"source": "a calculated one from the Open Quantum Materials Database", "space_group": "P4/mmm", "cell": {"a": 3.169, "c": 6.085}, "sites": [["Sc", "1a", 0, 0, 0], ["Ru", "2h", 0.5, 0.5, 0.2711], ["Ga", "1b", 0, 0, 0.5]]}}, "values": {"formation_energy_eV_per_atom": -0.463, "energy_above_hull_meV_per_atom": 50, "cohesive_energy_eV_per_atom": 5.33, "band_gap_eV": 0.0, "states_at_fermi_level_per_eV_per_atom": 0.86, "unenhanced_sommerfeld_coefficient_mJ_per_K2_per_mol_of_atoms": 2.02, "density_g_per_cm3": 8.79, "volume_Å3_per_atom": 14.96, "magnetic_order": "none", "dimensions_of_bonding": 3, "is_polar": false, "nearest_neighbours_Å": {"Ru–Ga": 2.62, "Sc–Ru": 2.76}, "neighbours": {"Sc": "8 Ru at 2.76 Å, 2 Ga at 3.02 Å and 4 Sc at 3.15 Å", "Ru": "4 Ga at 2.62 Å, 5 Ru (1 at 2.76 and 4 at 3.15 Å) and 4 Sc at 2.76 Å", "Ga": "8 Ru at 2.62 Å and 2 Sc at 3.02 Å"}, "shortest_distances_of_other_pairs_Å": {"Ga–Ga": 3.15}, "lowest_mixture_of_other_formulas": [{"formula": "ScRu3Ga2", "space_group": "P-3m1", "share_of_atoms": 0.5, "formation_energy_eV_per_atom": -0.488, "structure_is_by_analogy": true}, {"formula": "ScRu2", "space_group": "P6_3/mmc", "share_of_atoms": 0.25, "formation_energy_eV_per_atom": -0.404, "structure_is_from": "the Materials Project"}, {"formula": "ScRuGa", "space_group": "P-62m", "share_of_atoms": 0.25, "formation_energy_eV_per_atom": -0.665, "structure_is_by_analogy": true}], "energy_above_that_mixture_meV_per_atom": 49}, "notes_on_the_results": {"notes": ["The crystal lies 50 meV per atom above another structure of this formula, one from OQMD in space group P4/mmm too but with its atoms arranged differently. That structure has a formation energy of −0.513 eV per atom and 14.7 Å³ per atom, and is listed with 4 atoms in its primitive cell. On its own mesh of k-points, that structure's gap is zero in r²SCAN.", "No lower state came from starting with parallel or opposed spins."]}, "run_times": {"relaxation_and_ground_state": ["The learned potential PET-MAD, first guess at the structure, which DFT may not use (4 atoms): 12 s on 4 vCPUs (AMD EPYC).", "r²SCAN single point, 16 runs: from 10 s (4 atoms, 512 k-points, spin-polarised, light settings) to 25 s (8 atoms, 256 k-points, spin-polarised, light settings) on 4 vCPUs, summing to 3.9 min.", "r²SCAN relaxation (4 atoms, 576 k-points, 5 steps): 24 s on 4 vCPUs (Intel Xeon).", "r²SCAN relaxation (4 atoms, 3,584 k-points, 6 steps): 13 s on 16 vCPUs (Intel Xeon).", "r²SCAN single point with band energies (4 atoms, 810 k-points, bands at 325 k-points): 18 s on 4 vCPUs (Intel Xeon).", "Together these used 23 vCPU-minutes."]}}